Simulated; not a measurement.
{"formula": "BaBiAs", "space_group": "P2_1/m", "property": "electric field gradients and quadrupole couplings", "method": {"name": "r²SCAN+rVV10", "program": "dft", "known_error": "In our tests on 74 crystals, 83 quadrupole couplings of various elements lay typically 10% from the measured ones, and within 25% four times in five, though small ones can be far off."}, "notes": ["The gradients are for atoms at rest. Vzz is the tensor's principal value of largest size. A coupling is the size of eQVzz/h, for the isotope's tabulated quadrupole moment Q (Stone, IAEA, INDC(NDS)-0833, 2021, and for Bi arXiv:2503.19488). The gradients are calculated with harder PAW data than usual, which can change the gradients at elements other than Bi by about a tenth.", "Spin–orbit coupling is left out, which can move the gradients at and beside Bi. In our tests it moved some heavy elements' by next to nothing, and Bi's in Bi₂Se₃ by over half."], "caution": "Some of these results are doubtful; see the notes after them.", "values": {"sites": {"Ba": {"Vzz_1e21_V_per_m2": 1.66, "asymmetry": 0.73, "isotope": "137Ba", "quadrupole_coupling_size_MHz": 9.49, "highest_NQR_line_MHz": 5.14}, "Bi": {"Vzz_1e21_V_per_m2": -84.4, "asymmetry": 0.05, "Vzz_axis": "at 88° to its shortest bond (to Bi)", "isotope": "209Bi", "quadrupole_coupling_size_MHz": 861, "highest_NQR_line_MHz": 143}, "As": {"Vzz_1e21_V_per_m2": 26.3, "asymmetry": 0.47, "isotope": "75As", "quadrupole_coupling_size_MHz": 198, "highest_NQR_line_MHz": 102}}}, "structure": {"cell": {"a": 4.652, "b": 4.438, "c": 10.034, "beta": 102.46}, "sites": [["Ba", "2e", 0.0913, 0.25, 0.1942], ["Bi", "2e", 0.7194, 0.25, 0.4916], ["As", "2e", 0.471, 0.25, 0.936]], "relaxed_in": "r²SCAN+rVV10", "starting_structure": "a guess, made by putting other elements into another crystal's structure, and relaxing or resizing it with learned potentials"}, "ground_state": {"method": "r²SCAN+rVV10", "program": "dft", "energy_above_hull_meV_per_atom": 1, "magnetic_order": "none"}, "notes_on_the_results": {"notes": ["By Löwdin's projections, Bi's p orbital along the axis of Vzz holds 1.39 electrons, and the two across it 0.97 each on average. These counts move charge from anions to cations, so they compare only between sites with like neighbours, and to about 0.03 electron. In our tests such counts followed large changes of a gradient, but not always those of about 10%.", "At Ba and As, a coarser mesh of k-points may change the gradient by up to a quarter, or by 0.04 × 10²¹ V/m² where it is small."]}, "run_times": {"this_property": ["r²SCAN+rVV10 single point with electric field gradients, 2 runs (6 atoms, 800 eV cutoff): 54 s (968 k-points) and 84 s (2,016 k-points) on 16 vCPUs (AMD EPYC).", "r²SCAN+rVV10 single point (6 atoms, 432 k-points): 13 s on 16 vCPUs (AMD EPYC).", "Together these used 40 vCPU-minutes."]}}